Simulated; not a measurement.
{"reaction": "[Ru(C₃H₄N₂)(H₂O)₅]³⁺ + C₃H₄N₂ ⇌ [Ru(C₃H₄N₂)₂(H₂O)₄]³⁺ + H₂O", "what": "Binding of C₃H₄N₂, to give Ru(III) with 2 × pyrazole, at a net charge of +3", "ligand": {"name": "pyrazole", "as_a_neutral_molecule": "C₃H₄N₂", "SMILES_without_its_movable_protons,_and_with_its_donors_numbered": "c1cc[n-:1][n:2]1"}, "about": "An equilibrium in water at 25 °C and infinite dilution, of the sort that decides what wet etches, cleans and polishes dissolve and keep in solution. A complex here has one central atom, and is given in its lowest form found, with whatever number of bound waters that has. Ions and ligands are crossed to fill series, so many of these species would really precipitate, polymerise or react further, or form too slowly to be seen, and none of that is considered.", "series": ["Binding of C₃H₄N₂, to give M(III) with 2 × pyrazole, at a net charge of +3", "Binding of L, with a charge of 0, to give Ru(III) with 2 × L, at a net charge of +3", "Binding of C₃H₄N₂, to give Ru(III) with n × pyrazole, at a net charge of +3"], "method": {"solvent": "There are two models of the water, both inside a continuum. The fuller one gives each solute 12 explicit outer waters, beyond any that are bound to its centre. The other has no outer waters. The continuum has no hydrogen bonds, and hydrates small or highly charged ions too weakly, so without outer waters a reaction that neutralises charge is often too favourable by many powers of ten.", "structures": "The learned potential OrbMol-v2, with a cheap continuum and corrections from DFT, searched the number of bound waters, the donors, the protons' places, the shape and the conformation. The lowest forms were then relaxed in B3LYP-D4 by PySCF, in C-PCM water with SMD's radii, with def2-SVP on H to F, def2-TZVP on heavier atoms (less the main groups' f functions), and diffuse functions on N, chalcogens and halogens. They were ranked by their free energy in ωB97M-V, the main method, less 8 kJ/mol for each bound water, which is our estimate of its gain from outer waters. The lowest was given outer waters, as were any close second and any likely form with one or two more bound waters, which may last only among outer ones. The lowest of those was then taken, by that method and the potential's vibrations, or by DFT's own where those were in doubt. It's used in every method. The model with no outer waters uses the form from which that cluster was begun, which needn't be its own lowest. Except under its clusters, a species is described below as it is with no outer waters.", "outer_waters": "The learned potential searched about 250 arrangements of the outer waters on that form, and B3LYP-D4 relaxed the whole of the likeliest cluster in which the solute keeps its protons and ligands. Its vibrations are from one-sided differences of DFT's forces, less the potential's estimate of their anharmonic error. A solute X has the chemical potential of X(H₂O)₁₂, less that of (H₂O)₁₂ at a twelfth of the liquid's concentration. One minimum so stands for the liquid's many arrangements. Bound waters may come off as it relaxes, which leaves more than 12 outer ones, and those further ones are subtracted at water's own chemical potential. The solute's conformation isn't searched again among the waters, so it may keep an inner hydrogen bond that they would really open. A free ligand, or an ion with only water's ligands, usually has the mean of two or three independent searches. Any CCSD(T) value with outer waters is ωB97M-V's, plus what CCSD(T) changes in the reaction without them, in which each proton is for this counted as H₃O⁺ less H₂O. There is none if a species has another form among the waters.", "free_energies": "All methods share the terms for nuclear motion: a rigid rotor with B3LYP-D4's unscaled harmonic vibrations, from differences of its forces, with Grimme's free-rotor entropy for modes under about 100 cm⁻¹. Small imaginary wavenumbers, which waters' nearly free turns often give, count as real. The terms include the spin's multiplicity and the symmetry number, which for a complex and its clusters is that of its donors on the nearest ideal polyhedron, halved if it's chiral and its ligand isn't. A linear complex has the whole molecule's, if that is larger. Other forms, conformers and orbital degeneracy aren't counted. Solutes are at 1 mol/L, and water is the pure liquid.", "energies": "Final energies are single points by PySCF, in the def2-TZVPD basis with density fitting, in SMD's continuum of water at 25 °C, with SMD18's radii for Br and I and at least 2 Å for each metal. Elements past Kr have def2's scalar-relativistic core potentials, and there is no other relativity, no spin–orbit coupling and no counterpoise correction. The second continuum is C-PCM, with 1.2 times the van der Waals radii (1.32 Å for H, and at least 2.4 Å for metals) and no surface tensions. The values in a vacuum are on the same structures. There most ions with two or more negative charges don't bind their last electrons, which only the basis holds in. Open shells are unrestricted. Several fillings of the centre's open shell were tried where its levels lie close.", "water": "With outer waters, a water molecule's chemical potential is the step from (H₂O)₁₂ to (H₂O)₁₃, by the means of about 16 searches of each. Without them, it's that of one molecule in the continuum, at 55.34 mol/L.", "properties": "Charges, spins and Wiberg's bond orders are of ωB97M-V's orbitals in SMD, in intrinsic atomic orbitals that are built on the free atoms' Hartree–Fock orbitals. The frontier levels are that calculation's too, where the lowest empty one is often a diffuse state, and the dipole is about the centre of mass.", "tests": "Of 464 species that were searched again with twice the starts, 13 came out over 14 kJ/mol lower with outer waters, which is 2.5 powers of ten in a constant, and 13 as much higher. The largest fall was 25 kJ/mol. Of 925 searches of outer waters on ions that had several, 1 ended over 25 kJ/mol above their middle one, or the lower of two. Such a stray is left out, but wouldn't be noticed in a complex with a ligand, which nearly always has only one. In 189 reactions with no outer waters, ωB97M-V/def2-QZVPPD was 2.9 kJ/mol from the main method on average (4.2% of their free energies' mean size). In 189 reactions with no outer waters, ωB97M-V by Psi4 was 0.9 kJ/mol from the main method on average (1.3% of their free energies' mean size).", "runs": "The runs below include those on rival forms, whose warnings needn't apply to the forms that are used."}, "results": [{"model": "with 12 outer waters", "equation": "[Ru(C₃H₄N₂)(H₂O)₅]³⁺ + C₃H₄N₂ ⇌ [Ru(C₃H₄N₂)₂(H₂O)₄]³⁺ + H₂O", "known_error": "Against 553 binding constants that were measured, or follow from measured constants, ωB97M-V's values with 12 outer waters were 2.5 powers of ten off on average (50% of their mean size), with a mean error of +1.8. The other methods' average misses were: PBE0-D3(BJ) 3.3, r²SCAN-D4 2.9, CCSD(T) 2.5 (on 131). Between like-charged cases that differ only in the ion or the ligand, the 2741 changes were off by 67% of their measured mean size, and 92% of the 1754 of a power of ten or more had the right sign. Within one oxidation state, the 2708 changes were off by 67% of their measured mean size, and 92% of the 1736 of a power of ten or more had the right sign. The check of ωB97M-V, whose marks were 2 powers of ten, 50% and 85%, was missed. For the 270 with a ligand that we class, like this one, as binding by one donor, the mean error was +0.3, with a standard deviation of 1.9. Too few have this case's charges or this ion or this ligand to give an error for those.", "scatter": "Independent searches of one solute's outer waters scatter by about 6 kJ/mol, which here is a standard deviation of about 1.5 in the value.", "log₁₀ K of binding": {"ωB97M-V": 8.4, "PBE0-D3(BJ)": 8.6, "r²SCAN-D4": 8.9}, "agreement": "The 3 methods agree in sign, and span 0.5, or 6% of ωB97M-V's value. They share the structures and the model of the water, whose errors aren't in that spread."}, {"model": "with no outer waters", "equation": "[Ru(C₃H₄N₂)(H₂O)₅]³⁺ + C₃H₄N₂ ⇌ [Ru(C₃H₄N₂)₂(H₂O)₄]³⁺ + H₂O", "known_error": "Against 553 binding constants that were measured, or follow from measured constants, ωB97M-V's values with no outer waters were 9.3 powers of ten off on average (185% of their mean size), with a mean error of +9.3. The other methods' average misses were: PBE0-D3(BJ) 10.0, r²SCAN-D4 10.1, LC-ωPBE-D3(BJ) 10.4, CCSD(T) 9.1 (on 188). Between like-charged cases that differ only in the ion or the ligand, the 2741 changes were off by 121% of their measured mean size, and 93% of the 1754 of a power of ten or more had the right sign. Within one oxidation state, the 2708 changes were off by 120% of their measured mean size, and 93% of the 1736 of a power of ten or more had the right sign. The check of ωB97M-V, whose marks were 2 powers of ten, 50% and 85%, was missed. For the 270 with a ligand that we class, like this one, as binding by one donor, the mean error was +6.9, with a standard deviation of 5.1. Too few have this case's charges or this ion or this ligand to give an error for those.", "log₁₀ K of binding": {"ωB97M-V": 7.8, "PBE0-D3(BJ)": 9.1, "r²SCAN-D4": 9.1, "LC-ωPBE-D3(BJ)": 8.7}, "agreement": "The 4 methods agree in sign, and span 1.3, or 17% of ωB97M-V's value. They share the structures and the model of the water, whose errors aren't in that spread.", "in_another_continuum": {"ωB97M-V in C-PCM": 9.3}}], "free_energy's_parts_kJ_per_mol": {"ωB97M-V energy in a vacuum": -181.6, "ωB97M-V SMD solvation": 115.2, "B3LYP-D4 nuclear motion, with spin and symmetry": 22.1, "total with no outer waters": -44.3, "ωB97M-V change to the model with outer waters": -3.4, "total with 12 outer waters": -47.8}, "species": [{"species": "[Ru(C₃H₄N₂)(H₂O)₅]³⁺", "spin": "doublet", "spins_tried": ["doublet"], "ωB97M-V_⟨S²⟩": 0.754, "coordination_number": 6, "shape": "octahedral", "opposite_each_other": ["H₂O and H₂O", "H₂O and H₂O", "H₂O and ring N of C₃H₄N₂"], "bonds_to_the_centre": [{"donor": "ring N of C₃H₄N₂", "B3LYP-D4_lengths_Å": [1.984], "ωB97M-V_bond_orders": [0.58]}, {"donor": "H₂O", "B3LYP-D4_lengths_Å": [2.038, 2.039, 2.08, 2.093, 2.098], "ωB97M-V_bond_orders": [0.4, 0.4, 0.33, 0.34, 0.33]}], "ωB97M-V_charges_e": {"Ru": 1.39, "C₃H₄N₂": 0.4, "H₂O, on average": 0.24}, "ωB97M-V_spin_on_the_centre": 0.89, "the_ligands'_movable_protons_are_on": {"ring N": 1}, "most_positive_proton": {"on": "O", "ωB97M-V_charge_e": 0.458, "B3LYP-D4_bond_length_Å": 0.975}, "ωB97M-V_levels_eV": {"highest filled": -10.057, "lowest empty": -1.973}, "ωB97M-V_dipole_D": 9.95, "ωB97M-V_SMD_solvation_energy_kJ_per_mol": -1834.4, "B3LYP-D4_zero_point_energy_kJ_per_mol": 534.7, "symmetry_number": 4, "searched": {"relaxations by the learned potential": 704, "constitutions ranked by DFT": 12, "forms that DFT began to relax": 10}, "its_clusters_with_outer_waters": [{"hydrogen_bonds_given_to_the_outer_waters": 10, "hydrogen_bonds_taken_from_them": 0, "ωB97M-V_charge_on_them_e": 0.88, "B3LYP-D4_bonds_to_the_centre_Å": {"ring N of C₃H₄N₂": [2.011], "H₂O": [2.037, 2.045, 2.051, 2.105, 2.107]}, "ωB97M-V_chemical_potential_less_that_with_no_outer_waters_kJ_per_mol": -86.8}]}, {"species": "C₃H₄N₂", "spin": "singlet", "the_ligands'_movable_protons_are_on": {"ring N": 1}, "most_positive_proton": {"on": "N", "ωB97M-V_charge_e": 0.366, "B3LYP-D4_bond_length_Å": 1.018}, "ωB97M-V_most_negative_donor's_charge_e": -0.34, "ωB97M-V_levels_eV": {"highest filled": -9.419, "lowest empty": 1.356}, "ωB97M-V_dipole_D": 3.29, "ωB97M-V_SMD_solvation_energy_kJ_per_mol": -28.4, "B3LYP-D4_zero_point_energy_kJ_per_mol": 186.8, "symmetry_number": 1, "searched": {"relaxations by the learned potential": 132, "constitutions ranked by DFT": 1, "forms that DFT began to relax": 1}, "its_clusters_with_outer_waters": [{"hydrogen_bonds_given_to_the_outer_waters": 1, "hydrogen_bonds_taken_from_them": 2, "ωB97M-V_charge_on_them_e": -0.06, "ωB97M-V_chemical_potential_less_that_with_no_outer_waters_kJ_per_mol": 16.0}, {"hydrogen_bonds_given_to_the_outer_waters": 1, "hydrogen_bonds_taken_from_them": 2, "ωB97M-V_charge_on_them_e": -0.07, "ωB97M-V_chemical_potential_less_that_with_no_outer_waters_kJ_per_mol": 16.1}, {"hydrogen_bonds_given_to_the_outer_waters": 1, "hydrogen_bonds_taken_from_them": 2, "ωB97M-V_charge_on_them_e": -0.06, "ωB97M-V_chemical_potential_less_that_with_no_outer_waters_kJ_per_mol": 13.5}]}, {"species": "[Ru(C₃H₄N₂)₂(H₂O)₄]³⁺", "spin": "doublet", "spins_tried": ["doublet"], "ωB97M-V_⟨S²⟩": 0.755, "coordination_number": 6, "shape": "octahedral", "opposite_each_other": ["H₂O and H₂O", "H₂O and ring N of C₃H₄N₂", "H₂O and ring N of C₃H₄N₂"], "bonds_to_the_centre": [{"donor": "ring N of C₃H₄N₂", "B3LYP-D4_lengths_Å": [1.995, 1.996], "ωB97M-V_bond_orders": [0.56, 0.56]}, {"donor": "H₂O", "B3LYP-D4_lengths_Å": [2.086, 2.086, 2.104, 2.105], "ωB97M-V_bond_orders": [0.32, 0.32, 0.33, 0.33]}], "ωB97M-V_charges_e": {"Ru": 1.32, "C₃H₄N₂, on average": 0.39, "H₂O, on average": 0.22}, "ωB97M-V_spin_on_the_centre": 0.88, "the_ligands'_movable_protons_are_on": {"ring N": 2}, "most_positive_proton": {"on": "O", "ωB97M-V_charge_e": 0.451, "B3LYP-D4_bond_length_Å": 0.974}, "ωB97M-V_levels_eV": {"highest filled": -9.864, "lowest empty": -2.116}, "ωB97M-V_dipole_D": 12.55, "ωB97M-V_SMD_solvation_energy_kJ_per_mol": -1716.8, "B3LYP-D4_zero_point_energy_kJ_per_mol": 663.7, "symmetry_number": 2, "searched": {"relaxations by the learned potential": 880, "constitutions ranked by DFT": 13, "forms that DFT began to relax": 16}, "B3LYP-D4_harmonic_wavenumbers_cm⁻¹": "24 38 51 84 111 142 167 172 177 191 197 205 222 231 235 264 293 302 310 350 364 384 403 437 458 472 497 590 593 625 632 640 672 677 687 743 767 786 787 829 864 903 910 916 916 946 949 972 973 1073 1074 1098 1100 1138 1152 1214 1216 1313 1315 1386 1390 1438 1447 1538 1540 1554 1558 1599 1600 1653 1656 3272 3272 3282 3282 3293 3295 3563 3567 3700 3705 3706 3711 3769 3772 3785 3788", "B3LYP-D4_atoms_Å": "Ru 0.000 0.000 0.000; C 3.242 -2.460 -0.654; C 2.363 -3.160 -1.484; C 1.158 -2.459 -1.417; N 1.297 -1.394 -0.600; N 2.571 -1.417 -0.148; H 4.284 -2.633 -0.394; H 2.574 -4.058 -2.058; H 0.209 -2.658 -1.908; C -0.834 -2.556 3.124; C -0.077 -1.655 3.876; C 0.313 -0.662 2.975; N -0.182 -0.941 1.750; N -0.873 -2.096 1.866; H -1.339 -3.481 3.396; H 0.156 -1.715 4.935; H 0.913 0.229 3.139; O -1.635 -1.117 -0.710; O 0.156 0.965 -1.843; O -1.327 1.479 0.635; O 1.629 1.143 0.687; H -2.497 -0.714 -0.500; H -0.590 0.851 -2.457; H 1.434 1.735 1.436; H -0.954 2.361 0.806; H 2.013 1.715 -0.002; H 2.899 -0.691 0.490; H -1.641 -1.257 -1.674; H -1.341 -2.496 1.052; H 0.378 1.913 -1.835; H -2.135 1.607 0.107", "its_clusters_with_outer_waters": [{"hydrogen_bonds_given_to_the_outer_waters": 10, "hydrogen_bonds_taken_from_them": 1, "ωB97M-V_charge_on_them_e": 0.81, "B3LYP-D4_bonds_to_the_centre_Å": {"ring N of C₃H₄N₂": [2.008, 2.027], "H₂O": [2.067, 2.074, 2.089, 2.105]}, "ωB97M-V_chemical_potential_less_that_with_no_outer_waters_kJ_per_mol": -84.1}], "the_first_cluster's_B3LYP-D4_atoms_Å": "Ru 0.000 0.000 0.000; C 3.742 -1.140 -1.476; C 3.018 -2.235 -1.946; C 1.703 -2.005 -1.527; N 1.638 -0.847 -0.842; N 2.887 -0.341 -0.817; H 4.793 -0.874 -1.568; H 3.394 -3.081 -2.514; H 0.808 -2.602 -1.672; C -1.274 -3.243 2.246; C 0.038 -3.221 2.724; C 0.649 -2.154 2.059; N -0.235 -1.573 1.226; N -1.396 -2.249 1.353; H -2.117 -3.888 2.481; H 0.484 -3.888 3.456; H 1.666 -1.775 2.124; O -1.134 -0.996 -1.444; O 0.194 1.629 -1.258; O -1.687 0.849 0.857; O 1.118 0.933 1.521; H -2.087 -1.131 -1.204; H -0.647 1.885 -1.747; H 0.567 1.617 1.983; H -1.485 1.629 1.433; H 1.939 1.407 1.221; H 3.086 0.579 -0.384; H -1.093 -0.656 -2.379; H -2.234 -1.969 0.819; H 0.644 2.469 -0.948; H -2.484 1.059 0.282; O -3.736 1.280 -0.713; H -3.247 1.633 -1.497; H -4.412 1.952 -0.454; O -0.650 2.721 2.457; H -0.450 3.637 2.130; H -0.900 2.802 3.389; O 1.737 6.471 3.023; H 1.976 7.355 2.702; H 1.392 6.622 3.918; O 0.037 5.113 1.407; H 0.621 5.656 1.999; H -0.690 5.697 1.141; O 1.413 3.871 -0.555; H 0.913 4.396 0.125; H 1.577 4.469 -1.300; O 3.218 2.143 0.433; H 3.962 2.488 0.949; H 2.724 2.917 0.063; O -1.004 -0.097 -3.957; H -0.062 0.190 -4.063; H -1.203 -0.703 -4.686; O 1.486 0.957 -3.740; H 2.194 0.302 -3.637; H 1.226 1.197 -2.827; O -2.005 2.090 -2.640; H -1.833 1.385 -3.302; H -2.061 2.943 -3.135; O -5.662 3.060 0.086; H -5.317 3.884 0.465; H -6.249 3.349 -0.631; O -3.552 -1.397 -0.390; H -3.862 -0.467 -0.510; H -4.197 -1.969 -0.833; O -2.189 4.466 -3.988; H -1.340 4.765 -4.352; H -2.480 5.197 -3.419"}], "run_times": ["a search by a learned potential (OrbMol-v2, with a cheap continuum), with single points by B3LYP-D4 in C-PCM water in PySCF, 4 runs (3 to 25 atoms): 18 to 487 s each on 8 vCPUs (AMD EPYC).", "relaxation of the likeliest forms by B3LYP-D4 in C-PCM water, in PySCF, 4 runs (25 to 31 atoms): 1,352 to 3,419 s each on 16 vCPUs (AMD EPYC, Intel Xeon).", "a search by a learned potential (OrbMol-v2, with a cheap continuum), with single points and forces by B3LYP-D4 in C-PCM water in PySCF, 2 runs (25 atoms): 616 to 806 s each on 8 vCPUs (AMD EPYC).", "relaxation of the likeliest forms by B3LYP-D4 in C-PCM water, in PySCF, 2 runs (3 to 9 atoms): 17 to 26 s each on 4 vCPUs (AMD EPYC).", "vibrations by B3LYP-D4 in C-PCM water, in PySCF, 2 runs (3 to 9 atoms): 5 to 80 s each on 4 vCPUs (AMD EPYC, Intel Xeon).", "def2-TZVPD single points in PySCF, in four functionals in SMD water, and in ωB97M-V also in C-PCM and a vacuum, 6 runs (3 to 25 atoms): 11 to 1,514 s each on 4 vCPUs (AMD EPYC, Intel Xeon).", "vibrations by B3LYP-D4 in C-PCM water, in PySCF (25 atoms): 996 s on 16 vCPUs (AMD EPYC).", "a search of outer waters by a learned potential (OrbMol-v2, with a cheap continuum), 5 runs (45 to 67 atoms): 779 to 1,739 s each on 32 vCPUs (AMD EPYC).", "relaxation with outer waters by B3LYP-D4 in C-PCM water, in PySCF, 2 runs (61 to 67 atoms): 1,713 to 2,222 s each on 32 vCPUs (AMD EPYC, Intel Xeon).", "vibrations with outer waters by B3LYP-D4 in C-PCM water, in PySCF, 14 runs (45 to 67 atoms): 1,292 to 5,727 s each on 32 vCPUs (AMD EPYC, Intel Xeon).", "def2-TZVPD single points in PySCF, in three functionals in SMD water, 2 runs (61 to 67 atoms): 1,335 to 1,706 s each on 32 vCPUs (AMD EPYC).", "relaxation with outer waters by B3LYP-D4 in C-PCM water, in PySCF, 3 runs (45 atoms): 387 to 581 s each on 16 vCPUs (AMD EPYC).", "def2-TZVPD single points in PySCF, in three functionals in SMD water, 3 runs (45 atoms): 629 to 768 s each on 16 vCPUs (AMD EPYC).", "a search by a learned potential (OrbMol-v2, with a cheap continuum), with single points by B3LYP-D4 in C-PCM water in PySCF, 2 runs (31 atoms): 716 to 776 s each on 16 vCPUs (AMD EPYC).", "a search by a learned potential (OrbMol-v2, with a cheap continuum), with single points and forces by B3LYP-D4 in C-PCM water in PySCF, 2 runs (34 atoms): 849 to 868 s each on 16 vCPUs (AMD EPYC).", "def2-TZVPD single points in PySCF, in four functionals in SMD water, and in ωB97M-V also in C-PCM and a vacuum, 3 runs (31 atoms): 1,090 to 1,498 s each on 8 vCPUs (AMD EPYC).", "vibrations by B3LYP-D4 in C-PCM water, in PySCF (31 atoms): 1,085 s on 32 vCPUs (AMD EPYC)."]}